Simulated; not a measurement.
{"formula": "BaSrMgZn", "space_group": "F-43m", "property": "plasma frequency and Fermi velocity", "method": {"name": "r²SCAN", "program": "The DFT code and BoltzTraP2 26.3.1", "known_error": "In our tests on 28 metals, its plasma frequencies missed the measured ones by 13% in the median and were mostly too high, most of all in the magnets Fe and FeSn, at 1.7 and 2.6 times the measured."}, "notes": ["BoltzTraP2 interpolated the bands from 328 irreducible k-points. The sums over the Fermi surface are at 300 K, without spin–orbit coupling. The plasma frequency is Drude's, unscreened. All electrons are taken to have one mean free path λ, which isn't calculated. Correlations that make electrons heavier are left out."], "structure": {"cell": {"a": 8.28}, "sites": [["Ba", "4a", 0, 0, 0], ["Sr", "4b", 0.5, 0.5, 0.5], ["Mg", "4c", 0.25, 0.25, 0.25], ["Zn", "4d", 0.75, 0.75, 0.75]], "relaxed_in": "r²SCAN", "starting_structure": "a calculated one from the Alexandria database"}, "values": {"plasma_frequency_eV": 3.61, "rms_fermi_velocity_1e5_m_per_s": 4.86, "resistivity_times_mean_free_path_1e-16_ohm_m2": 19.4}, "ground_state": {"method": "r²SCAN", "program": "dft", "energy_above_hull_meV_per_atom": 87, "magnetic_order": "none"}, "notes_on_the_results": {"notes": ["On their own k-mesh, these sums have 0.75 states per eV and atom at the Fermi level."]}, "run_times": {"this_property": ["r²SCAN single point with band energies, 7 runs (4 atoms, 7×7×7 k-mesh): from 8 s (bands at 29 k-points) to 51 s (bands at 320 k-points) on 4 vCPUs (Intel Xeon), summing to 3.0 min.", "BoltzTraP2, band interpolation and Boltzmann transport, 4 runs (4 atoms): from 6 s (3 bands, 29 irreducible k-points) to 7 s (4 bands, 328 irreducible k-points) on 4 vCPUs (Intel Xeon), summing to 26 s.", "Together these used 14 vCPU-minutes."]}}